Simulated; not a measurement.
{"formula": "Ga4AsP3", "space_group": "P-43m", "property": "point defect", "of": {"defect": "As vacancy"}, "method": {"name": "HSE06 supercell at one k-point, with the atoms held where r²SCAN left them after a search in PBEsol, and corrected for its size", "program": "VASP 6.6.1, with our DFT code for the band gap and the permittivities, and pydefect 0.10.1 for the correction", "known_error": "Seven anion vacancies' levels were 0.5 eV from measured ones on average."}, "notes": ["The remaining notes are on the crystal's structure and ground state.", "The gap in r²SCAN is typically 20 to 30% too narrow, by our tests."], "caution": "Some of these results are doubtful; see the notes after them.", "values": {"host_band_gap_eV": 1.94, "stable_charges": [3, 1, -1], "further_charges_may_be_stable": true, "transition_levels": [{"charges": "+3/+1", "above_valence_band_eV": 0.16, "below_conduction_band_eV": 1.79}, {"charges": "+1/-1", "above_valence_band_eV": 0.95, "below_conduction_band_eV": 0.99}]}, "structure": {"cell": {"a": 5.505}, "sites": [["Ga", "4e", 0.2542, 0.2542, 0.2542], ["As", "1a", 0, 0, 0], ["P", "3c", 0, 0.5, 0.5]], "relaxed_in": "r²SCAN", "starting_structure": "an ordered model of a disordered alloy, made by putting other elements into a structure from the Materials Project or the Crystallography Open Database and relaxing it with the learned potential PET-OMat"}, "ground_state": {"method": "r²SCAN", "program": "our DFT code", "energy_above_hull_meV_per_atom": 6, "magnetic_order": "none"}, "notes_on_the_results": {"notes": ["Charges from +3 to −3 were calculated, in a supercell of 48 atoms whose images lie 9.5 Å apart. There, at one mean-value k-point, away from Γ, VASP relaxed 19 defect structures with PBEsol, and then, with r²SCAN, the best at each charge that the defect held. A relaxation stops, often at its first step in the second functional, once it is predicted to gain under 4 meV more in the first or 8 meV in the second, and that gain is counted. One that runs out of steps may have up to 50 meV left. The size correction (after Kumagai and Oba) uses a static permittivity of 11.8.", "VASP then ran HSE06 on seven of the defect's structures and on the perfect cell, with the atoms held. Those are the states that were stable in r²SCAN or might become so, and the hybrid hasn't tested any other charge. The valence-band top is the perfect cell's highest level, moved by r²SCAN's step from its k-point to the true top, and the gap of 1.9 eV is HSE06's by our DFT code.", "As the Fermi level rises through the gap, the defect's charge goes from +3 to +1, then −1. (+3/+1) lies 0.16 eV above the valence-band top and 1.79 eV below the conduction-band bottom. It takes more than one electron at once, but there the charge +2 lies 0.07 eV higher, so near that a negative U isn't shown. (+1/−1) lies 0.95 eV above the valence-band top and 0.99 eV below the conduction-band bottom. It takes more than one electron at once (negative U), and there the charge 0 lies 0.16 eV higher.", "Counting from the valence-band top, the study from r²SCAN's energies, in the same gap, has (+3/+1) at 0.07 eV; (+1/−1) at 0.86 eV; (−1/−3) at 1.86 eV.", "At a charge of +3, its 4 nearest Ga (at first 2.42 Å away) move about 0.4 Å outwards. At a charge of +1, its 4 nearest Ga (at first 2.42 Å away) move by up to 0.3 Å outwards and 0.4 Å inwards. At a charge of −1, its 4 nearest Ga (at first 2.42 Å away) move about 0.4 Å inwards.", "That near the valence-band top, and at so high a charge, (+3/+1) may not lie in the gap at all, given the error of the correction for the cell's size."]}, "run_times": {"this_property": ["Our DFT code, r²SCAN single point (8 atoms, 54 k-points): 8 s on 4 vCPUs (AMD EPYC).", "Our DFT code, HSE06 single point with band energies (8 atoms, 54 k-points, bands at 1 k-point): 14 s on 16 vCPUs (AMD EPYC).", "Our DFT code, r²SCAN single point with band energies (8 atoms, 108 k-points, bands at 4 k-points): 9 s on 4 vCPUs (AMD EPYC).", "Our DFT code, r²SCAN DFPT Γ-point phonons, permittivity and Born charges with their ground state (8 atoms, 5×5×5 k-mesh, 7×7×7 k-mesh for the density and further k-points of its own for the field's response): 32 s on 16 vCPUs (AMD EPYC).", "pydefect, finite-size charge corrections, 28 runs: 1 to 3 s each on 4 vCPUs (AMD EPYC), summing to 60 s.", "Its runs, timed or not, include those on the perfect crystal, and the semilocal search for the defect's structures."]}}